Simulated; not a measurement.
{"formula": "CsNaGe2", "space_group": "P2_1/c", "property": "effective masses", "method": {"name": "r²SCAN without spin–orbit coupling or phonons, as the bare bands' conductivity masses, averaged over each edge's carriers at 300 K", "program": "The DFT code and BoltzTraP2 26.3.1", "known_error": "In our tests against HSE06 with spin–orbit coupling, r²SCAN's mean masses were 8% off for the electrons of 12 semiconductors and 13% off for the holes of nine, which were mostly too light."}, "notes": ["A carrier's mass is the harmonic mean over directions.", "The distance to the next band is the least at one k-point, among the states within 0.1 eV of the edge.", "Coordinates of k are in the reciprocal axes of the conventional cell.", "The remaining notes are on the crystal's structure and ground state.", "The gap in r²SCAN is typically 20 to 30% too narrow, by our tests."], "values": {"electron_mass_mₑ": 0.52, "electron_masses_by_direction_mₑ": {"at 6° from the normal to the bc plane": 0.3, "at 6° from c": 0.52, "along b": 2.0}, "electron_density_of_states_mass_mₑ": 0.83, "effective_density_of_conduction_states_at_300_K_per_cm3": 1.9e+19, "conduction_bottom_at": "zone-boundary point k = (0.5, 0, 0)", "distance_to_the_next_conduction_band_eV": 0.1, "hole_mass_mₑ": 1.6, "hole_masses_by_direction_mₑ": {"at 10° from the normal to the ab plane": 0.67, "along b": 3.8, "at 10° from a": 5.5}, "hole_density_of_states_mass_mₑ": 2.2, "effective_density_of_valence_states_at_300_K_per_cm3": 8.3e+19, "valence_top_at": "zone-boundary point k = (0.5, 0, 0)", "distance_to_the_next_valence_band_eV": 0.0}, "structure": {"cell": {"a": 8.519, "b": 9.766, "c": 13.372, "beta": 111.51}, "sites": [["Cs", "4e", 0.0075, 0.0187, 0.2772], ["Cs", "4e", 0.1517, 0.2052, 0.0339], ["Na", "4e", 0.4456, 0.6016, 0.8978], ["Na", "4e", 0.4513, 0.5351, 0.3143], ["Ge", "4e", 0.2672, 0.5988, 0.0595], ["Ge", "4e", 0.288, 0.6917, 0.6729], ["Ge", "4e", 0.3148, 0.6645, 0.4907], ["Ge", "4e", 0.4413, 0.222, 0.3539]], "relaxed_in": "r²SCAN", "starting_structure": "a calculated one from the Materials Project"}, "ground_state": {"method": "r²SCAN", "program": "dft", "energy_above_hull_meV_per_atom": 0, "magnetic_order": "none"}, "run_times": {"this_property": ["r²SCAN single point with band energies, 6 runs (32 atoms, 12 k-points): from 23 s (bands at 22 k-points) to 2.3 min (bands at 320 k-points) on 16 vCPUs (AMD EPYC), summing to 9.0 min.", "BoltzTraP2, band interpolation and Boltzmann transport (32 atoms, 11 bands, 654 irreducible k-points): 11 s on 4 vCPUs (Intel Xeon).", "Together these used 2.4 vCPU-hours."]}}